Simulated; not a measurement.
{"material": "NbIr", "structure_type": "space group Pmma", "space_group": "Pmma (51)", "method": "Plane-wave PAW DFT, on a perfect, fully ordered crystal. r²SCAN, PBEsol and RPBE each relaxed it at 0 K within its space group, and searched its primitive cell for a lower electronic or magnetic state. Each keeps its own lattice. The main method is r²SCAN, whose lattice and moments any further method takes, with no such search. Spin–orbit coupling is left out unless it's named. The linearised Boltzmann equation was solved with harmonic phonons and their couplings from density-functional perturbation theory. It leaves out thermal expansion, anharmonicity, defects, and scattering by other electrons or by spins. A mean resistivity is that of the mean conductivity. A mean free path is the Fermi surface's ρλ over the resistivity, unless it's weighted by the current.", "lab_check": "This method missed its lab check. At room temperature the main method differed from the measured phonon-limited resistivities of 10 compounds by a factor of 1.6 on average (7 too low). Studies of one compound can differ by 70%. It differed from 16 less certain values, most of which include defects' resistance, by a factor of 1.9 on average (15 too low).", "conventional_cell_by_method": {"r²SCAN": {"a_A": 13.7523, "b_A": 2.8576, "c_A": 4.8453}, "PBEsol": {"a_A": 13.6677, "b_A": 2.8376, "c_A": 4.8199}, "RPBE": {"a_A": 13.8766, "b_A": 2.8834, "c_A": 4.8897}}, "primitive_cell_in_r²SCAN": {"vectors_A": [[13.7523, 0.0, 0.0], [0.0, 2.8576, 0.0], [0.0, 0.0, 4.8453]], "fractional_sites": [["Nb", 0.25, 0.0, 0.0454], ["Nb", 0.75, 0.0, 0.9546], ["Nb", 0.0851, 0.0, 0.6703], ["Nb", 0.4149, 0.0, 0.6703], ["Nb", 0.9149, 0.0, 0.3297], ["Nb", 0.5851, 0.0, 0.3297], ["Ir", 0.25, 0.5, 0.5357], ["Ir", 0.75, 0.5, 0.4643], ["Ir", 0.0826, 0.5, 0.173], ["Ir", 0.4174, 0.5, 0.173], ["Ir", 0.9174, 0.5, 0.827], ["Ir", 0.5826, 0.5, 0.827]]}, "doubts": ["Some of these results are doubtful; see the notes after them."], "by_method": {"PBEsol": {"resistivity_uohm_cm": {"673 K": {"along a": 100.0, "along b": 62.9, "along c": 56.0, "mean": 68.6}}}}, "no_result_at_295_K": {"r²SCAN": "Its harmonic phonons have imaginary modes, of up to 8.8i meV, beside which the resistivity has no converged value. With any such modes left out, the bulk's mean came to 38.3 µΩ cm at 295 K, which may be far off.", "PBEsol": "Its harmonic phonons have imaginary modes, of up to 2i meV, beside which the resistivity has no converged value. With any such modes left out, the bulk's mean came to 30.5 µΩ cm at 295 K, which may be far off.", "RPBE": "Its harmonic phonons have imaginary modes, of up to 4.9i meV, beside which the resistivity has no converged value. With any such modes left out, the bulk's mean came to 37.2 µΩ cm at 295 K, which may be far off.", "r²SCAN with spin–orbit coupling": "Its harmonic phonons have imaginary modes, of up to 8.7i meV, beside which the resistivity has no converged value. With any such modes left out, the bulk's mean came to 48.9 µΩ cm at 295 K, which may be far off."}, "no_result_at_373_K": {"r²SCAN": "Its harmonic phonons have imaginary modes, of up to 8.6i meV, beside which the resistivity has no converged value. With any such modes left out, the bulk's mean came to 48.8 µΩ cm at 373 K, which may be far off.", "PBEsol": "Its harmonic phonons have imaginary modes, of up to 1.4i meV, beside which the resistivity has no converged value. With any such modes left out, the bulk's mean came to 39.3 µΩ cm at 373 K, which may be far off.", "RPBE": "Its harmonic phonons have imaginary modes, of up to 4.7i meV, beside which the resistivity has no converged value. With any such modes left out, the bulk's mean came to 47.6 µΩ cm at 373 K, which may be far off.", "r²SCAN with spin–orbit coupling": "Its harmonic phonons have imaginary modes, of up to 8.5i meV, beside which the resistivity has no converged value. With any such modes left out, the bulk's mean came to 62.3 µΩ cm at 373 K, which may be far off."}, "no_result_at_673_K": {"r²SCAN": "Its harmonic phonons have imaginary modes, of up to 7.7i meV, beside which the resistivity has no converged value. With any such modes left out, the bulk's mean came to 89.8 µΩ cm at 673 K, which may be far off.", "RPBE": "Its harmonic phonons have imaginary modes, of up to 3i meV, beside which the resistivity has no converged value. With any such modes left out, the bulk's mean came to 89.3 µΩ cm at 673 K, which may be far off.", "r²SCAN with spin–orbit coupling": "Its harmonic phonons have imaginary modes, of up to 7.5i meV, beside which the resistivity has no converged value. With any such modes left out, the bulk's mean came to 116 µΩ cm at 673 K, which may be far off."}, "notes_on_the_results": {"doubts": ["In r²SCAN and r²SCAN with spin–orbit coupling the program warned that its phonons hadn't converged with their meshes.", "Its lattice has imaginary harmonic phonons at 295 K in r²SCAN, PBEsol, RPBE and r²SCAN with spin–orbit coupling, of up to 8.8i meV. Whether the real crystal keeps this structure wasn't calculated.", "By 673 K its mean free path is as short as 1.2 nm, or a few atomic spacings, where the Boltzmann equation is unreliable."]}, "run_times": ["r²SCAN relaxation of the crystal, with a search for lower electronic states, in the DFT code (12 atoms): 1,008 s on 32 vCPUs (Intel Xeon).", "PBEsol relaxation of the crystal, with a search for lower electronic states, in the DFT code (12 atoms): 155 s on 32 vCPUs (Intel Xeon).", "RPBE relaxation of the crystal, with a search for lower electronic states, in the DFT code (12 atoms): 420 s on 32 vCPUs (Intel Xeon).", "r²SCAN phonons and phonon-limited resistivity, in the DFT code, 3 runs (12 atoms): 239 to 1,353 s each on one H100.", "PBEsol phonons and phonon-limited resistivity, in the DFT code, 2 runs (12 atoms): 169 to 188 s each on one H100.", "RPBE phonons and phonon-limited resistivity, in the DFT code, 2 runs (12 atoms): 193 to 226 s each on one H100.", "r²SCAN with spin–orbit coupling phonons and phonon-limited resistivity, in the DFT code, 2 runs (12 atoms): 1,436 to 1,591 s each on one H100."]}